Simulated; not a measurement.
{"formula": "ScAsO4", "space_group": "I4_1/amd", "property": "point defect", "of": {"defect": "Mn on Sc's site"}, "method": {"name": "r²SCAN supercell at one k-point, searched from several starting structures in PBEsol, relaxed in VASP, given its energies by single points in our DFT code, corrected for its size, and set against HSE06's band edges", "program": "VASP 6.6.1 for the supercells' structures, with our DFT code for their energies, our DFT code for the band edges and the permittivity, and pydefect 0.10.1 for the correction", "known_error": "Twenty-nine levels of Ti to Cu, nearly all in tetrahedral semiconductors, were 0.2 eV from measured ones on average, but both in gaps of over 3.5 eV were 0.8 too high; formation energies were 0.5 eV off for Schottky and Frenkel pairs, nearly all in halides, and a like calculation of neutral oxygen vacancies was 0.8 eV off. All those tests but the oxygen vacancies' had VASP's energies for the supercells, and not our DFT code's. The cells weren't relaxed again in our DFT code, which would usually change the energies only slightly. A capture's relaxation and emission peak are more sensitive to that."}, "notes": ["Charges from +4 to −4 were calculated, in a supercell of 72 atoms whose images lie 9.5 Å apart. There, at one mean-value k-point, away from Γ, VASP relaxed 60 defect structures with PBEsol, and then, with r²SCAN, the best at each charge that the defect held. A relaxation stops, often at its first step in the second functional, once it is predicted to gain under 4 meV more in the first or 8 meV in the second, and that gain is counted. One that runs out of steps may have up to 50 meV left. The size correction (after Kumagai and Oba) uses a static permittivity of 11.9 to 14.4 by axis.", "The remaining notes are on the crystal's structure and ground state.", "The gap in r²SCAN is typically 20 to 30% too narrow, by our tests."], "structure": {"origin_choice": 2, "cell": {"a": 6.725, "c": 6.119}, "sites": [["Sc", "4a", 0, 0.75, 0.125], ["As", "4b", 0, 0.25, 0.375], ["O", "16h", 0, 0.0631, 0.1918]], "relaxed_in": "r²SCAN", "starting_structure": "a calculated one from the Materials Project"}, "values": {"host_band_gap_eV": 6.0, "stable_charges": [1, 0, -1, -4], "further_charges_may_be_stable": true, "transition_levels": [{"charges": "+1/0", "above_valence_band_eV": 1.48, "below_conduction_band_eV": 4.52}, {"charges": "0/-1", "above_valence_band_eV": 2.57, "below_conduction_band_eV": 3.43}, {"charges": "-1/-4", "above_valence_band_eV": 5.52, "below_conduction_band_eV": 0.48}], "formation_energy_with_fermi_level_at_valence_band_top_eV": {"+4": 0.77, "+2": -0.07, "+1": -0.22, "0": 1.26, "-1": 3.82, "-2": 9.58, "-3": 15.33, "-4": null}, "formation_energy_with_fermi_level_in_mid_gap_eV": 0.82, "growth_for_these_energies": {"favours_the_defect": "most", "chemical_potentials_from_elements_at_0_K_eV": {"Mn": -3.83, "Sc": -8.76}, "in_equilibrium_with": ["solid MnAsO₄ from the Materials Project"]}, "unpaired_electrons": {"+1": 3, "0": 4, "-1": 5, "-4": 4}, "capture_of_a_carrier": {"charge_before": 0, "captures": "electron", "zero_phonon_line_eV": 3.43, "relaxation_energy_eV": 1.13, "mean_phonon_energy_meV": 67, "huang_rhys_factor": 16.8, "classical_barrier_to_nonradiative_capture_eV": 1.17, "emission_peak_if_radiative_eV": 2.3, "emission_width_at_300_K_eV": 0.7}}, "ground_state": {"method": "r²SCAN", "program": "our DFT code", "energy_above_hull_meV_per_atom": 0, "magnetic_order": "none"}, "notes_on_the_results": {"notes": ["Aligned by the mean electrostatic potential, HSE06's valence-band top lies 0.81 eV below r²SCAN's, and its conduction-band bottom 0.51 eV above r²SCAN's, whose gap is 4.69 eV with the supercell's settings. Unless it is said below, a deep level stays put while those edges move, so its depth changes by that edge's shift.", "The formation energies and levels are from single points in our DFT code with r²SCAN, at the same k-point, on the structures that VASP relaxed: the perfect cell's and the defect's at charges of +4, +2, +1, 0, −1, −2, −3 and −4. The elements' energies are our DFT code's too, as the chemical potentials are. The structures, the spins, the orbitals that decide which states count and the relaxation that follows a capture are VASP's. So are r²SCAN's own gap and band edges above, and the energy by which the perfect crystal traps a carrier, which therefore compares only roughly with the energies here. Any other structure's energy is VASP's, plus the two codes' difference at the nearest of those charges.", "The level (−1/−4) takes more than one electron at once (negative U), and there the charge −2 lies 0.24 eV higher and −3 lies 0.47 eV higher.", "At a charge of +1, with three unpaired electrons and 92% of the atoms' spin on one Mn, it has 6 O at 1.93 to 2.08 Å, where Sc had 8 O at 2.15 to 2.31 Å (of which 2 O are now 2.72 to 2.88 Å away), and lies 0.4 Å off the site. At a charge of 0, with four unpaired electrons and 94% of the atoms' spin on one Mn, it has 6 O at 1.96 to 2.23 Å, where Sc had 8 O at 2.15 to 2.31 Å (of which 2 O are now 2.55 to 2.63 Å away). At a charge of −1, with five unpaired electrons and 95% of the atoms' spin on one Mn, it has 8 O at 2.14 to 2.42 Å, where Sc had 8 O at 2.15 to 2.31 Å. At a charge of −4, with four unpaired electrons and 94% of the atoms' spin on one Mn, it has 6 O at 1.78 to 2.29 Å, where Sc had 8 O at 2.15 to 2.31 Å (of which 2 O are now 2.56 to 3.28 Å away), and lies 0.3 Å off the site, and 3 O atoms have moved 0.8 to 1.0 Å off their sites.", "At a charge of 0 the defect can capture an electron from the conduction-band bottom, which frees 3.43 eV. The atoms then move, by 2.9 amu^½ Å in mass-weighted distance, and give 1.13 eV to phonons, so the emission peaks at 2.30 eV. Of that relaxation, 0.37 eV is the correction for the cell's size, mostly for the ions' polarisation beyond it. The motion and its forces are only those within the cell. By the forces that set off that motion, the phonons' mean energy is 67 meV, and so the Huang–Rhys factor is 17. That makes the band 0.65 eV wide at half its height in the cold, and 0.70 eV at 300 K. The two states' parabolas cross 1.2 eV up, which is the classical barrier to capture without light. Any error in HSE06's gap passes into these energies. Stiff modes rule the phonons' mean energy, so the Huang–Rhys factor is a lower bound. This isn't the light of a transition within Mn's own d or f shells, which wasn't calculated. The electron is taken from its band's edge, though by this method it first traps itself in this crystal, by 0.73 eV, which would lower the zero-phonon line by as much. In our tests in GaN, this method's emission peaks were 0.15 to 0.9 eV too low.", "At a charge of +2 and −1 at least one starting structure didn't settle, or rearranged the whole cell, and is left out. Where Mn has a partly filled d or f shell, its levels are less sure, since r²SCAN misplaces such a shell. At a charge of +4 a state with four unpaired electrons lay lowest in PBEsol, but had some of its charge in a band. So the one that was kept, with no unpaired electrons, may be an excited state, and that charge more stable than it seems.", "O₂ is taken as no richer than at 1000 K and 1 bar, and all else is at 0 K. With the Fermi level less than 0.22 eV above the valence-band top, or near enough to the conduction-band bottom, its energy is below zero, so it would form until it had pushed the Fermi level back.", "At a charge of +2, where it isn't stable, the last carriers may be the band's own, which only so small a cell holds near the defect. The size correction reaches 1.8 eV, so the energy at a charge of +4 and −4 is less sure. The level (−1/−4) lies inside r²SCAN's own conduction band, and would leave the gap if it moved with that edge to HSE06's. By this method, the last electron at a charge of −4 is bound hardly more deeply, if at all, than one that traps itself in the perfect crystal, which gains 0.73 eV with its self-interaction avoided. So it may belong or pass to the host, and that charge may not be stable. Only the nearest neighbours are listed, so longer bonds may be left out. HSE06 often makes so wide a gap too narrow, by a few tenths of an eV or, in the widest, by over 2 eV, so levels may lie further from one edge or both than is given, and one just inside the true gap may be missed. The edges' error also passes into the formation energies of charged states, and of those with a shallow or localised carrier.", "At one or more charges, the potentials at the distant atoms, on which the correction for the supercell's size is aligned, disagree among themselves. So that correction is unusually uncertain there, and the values that it's likeliest to spoil aren't given."]}, "run_times": {"this_property": ["Our DFT code, r²SCAN single point, 10 runs: from 9 s (12 atoms, 4×4×4 k-mesh) to 57 s (72 atoms, 1 k-point, spin-polarised, charged cell) on 4 vCPUs (Intel Xeon), summing to 6.4 min.", "Our DFT code, HSE06 single point with band energies (12 atoms, 32 k-points, bands at 1 k-point): 15 s on 16 vCPUs (AMD EPYC).", "Our DFT code, r²SCAN single point with band energies (12 atoms, 5×5×5 k-mesh, bands at 4 k-points): 7 s on 4 vCPUs (AMD EPYC).", "Our DFT code, r²SCAN DFPT Γ-point phonons, permittivity and Born charges with their ground state (12 atoms, 4×4×4 k-mesh, further k-points of its own for the field's response): 42 s on 4 vCPUs (Intel Xeon 6975P-C).", "pydefect, finite-size charge corrections, 65 runs: 2 to 4 s each on 4 vCPUs, summing to 2.9 min.", "Its runs, timed or not, include those on the perfect crystal, and any on an element, but not those behind its hull of competing phases."]}}